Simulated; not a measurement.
{"formula": "CaCuAs2O7", "space_group": "P2_1/c", "property": "magnetic ground state among collinear orders", "method": {"name": "r²SCAN+U (U = 3 eV on Cu)", "program": "dft", "known_error": "It can choose the wrong order, or give one to a crystal that really has none, and on three antiferromagnets of divalent Cu in our tests, r²SCAN with a U made the strongest coupling 1.3 to 1.9 times the measured one. Its competing phases and elements may have used one too. Put on one zero, their energies agreed within 0.13 meV per atom in nine of ten, but about one magnetic run in fifty ended in another state."}, "notes": ["The moments are spins alone, and a site's is that within a sphere whose radius is about 0.4 of its atom's shortest bond.", "A label such as O1 counts that element's sites, in the structure's order.", "In our tests on ten oxides and oxychlorides of divalent Cu, the gap in r²SCAN with a U missed measured ones by 0.4 eV on average, and was from 1.0 too narrow to 0.4 too wide."], "caution": "Some of these results are doubtful; see the notes after them.", "values": {"magnetic_order": "antiferromagnetic", "kind_of_order_is_decided_in_this_method": true, "net_moment_μB_per_formula_unit": 0.0, "site_moments_μB": {"Cu": [0.74, -0.74], "O1": [0.05, -0.05], "O3": [0.04, -0.04], "O5": [0.03, -0.03], "O6": [0.04, -0.04]}, "list_of_orders": [{"order": "the ground state's order (spins opposed in all of the Cu–Cu pairs at 4.49 Å, all at 5.34 Å and all at 5.38 Å)", "energy_meV_per_magnetic_atom": -8.6}, {"order": "spins opposed in none of the Cu–Cu pairs at 4.49 Å, none at 5.34 Å and all at 5.38 Å", "energy_meV_per_magnetic_atom": -8.4}, {"order": "spins opposed in all of the Cu–Cu pairs at 4.49 Å, none at 5.34 Å and none at 5.38 Å", "energy_meV_per_magnetic_atom": -6.1}, {"order": "spins opposed in none of the Cu–Cu pairs at 4.49 Å, all at 5.34 Å and none at 5.38 Å", "energy_meV_per_magnetic_atom": -5.9}, {"order": "parallel spins", "energy_meV_per_magnetic_atom": 0}]}, "structure": {"cell": {"a": 7.234, "b": 8.932, "c": 9.275, "beta": 109.55}, "sites": [["Ca", "4e", 0.2495, 0.0658, 0.4432], ["Cu", "4e", 0.2135, 0.0522, 0.8171], ["As", "4e", 0.0211, 0.6992, 0.4545], ["As", "4e", 0.4189, 0.7385, 0.7342], ["O", "4e", 0.0025, 0.5886, 0.3044], ["O", "4e", 0.01, 0.6195, 0.9138], ["O", "4e", 0.153, 0.1786, 0.9651], ["O", "4e", 0.2486, 0.6407, 0.5809], ["O", "4e", 0.3477, 0.5816, 0.2159], ["O", "4e", 0.3681, 0.2295, 0.8005], ["O", "4e", 0.4256, 0.6432, 0.8902]], "relaxed_in": "r²SCAN+U (U = 3 eV on Cu)", "starting_structure": "a measured one from the Crystallography Open Database"}, "ground_state": {"method": "r²SCAN+U", "program": "dft", "energy_above_hull_meV_per_atom": 8}, "notes_on_the_results": {"notes": ["By their coarse meshes of k-points, the list's energies can be several meV off.", "Spins are opposed in all of the Cu–Cu pairs at 4.49 Å and in all at 5.34 Å. The spins form alternating (100) layers, 2.9 to 3.9 Å apart.", "This is the lowest state found from 14 collinear starts. The list's distances and energies, per Cu, are from rougher runs with fewer k-points, on the structure relaxed from parallel spins. With the full k-points, and relaxed only where that promised a gain, this state lies 8.6 meV per Cu below parallel spins. Relaxing this order promised next to no gain, so its structure is the one to which the parallel start relaxed. The list leaves out further states, from −5.5 up.", "The electrons with a U may settle in several states, and this is the lowest that a search found in this cell."]}}